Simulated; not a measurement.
{"step": "CCHCHCCHO* → CHCCHCHC* + O*", "face": "Rh(211)", "about": "Part of a network of reactions for the thermal atomic layer deposition of Rh on itself. The slab was cut from the crystal at rev-vdW-DF2's lattice (a = 3.811 Å), and is 8.4 Å thick, with its lowest 50% of atoms held. It has (111) terraces three atoms wide, between (100) steps. In rev-vdW-DF2's tests of this slab with Cl, CO and an adatom, a finer k-mesh than the energies' moved an energy of adsorption by up to 0.02 eV (1.3%), a wider cell (where the site was the same) by 0.006 eV (0.4%), and more held layers by 0.03 eV (1.7%), where the percentages are of those energies' mean size. The clean slab has no moment in rev-vdW-DF2, but r²SCAN+rVV10 has a magnetic state that is 2 meV an atom lower, which isn't used.", "method": "Plane-wave PAW DFT in our DFT code. rev-vdW-DF2 made the structures and vibrations, from starts that learned potentials proposed, and r²SCAN+rVV10, optB88-vdW and RPBE are single points on those structures. optB88-vdW is close kin to rev-vdW-DF2, so their agreement shows little, and RPBE has no dispersion, so it binds large fragments too weakly. A star marks what is adsorbed. Each fragment is alone in its cell on a clean face, where a film that grows is crowded and rough. Energies are electronic, with no zero-point energy unless they say so. The slab is Rh72, with its lowest 36 atoms held, in a cell of 1.07 nm² by 25 Å, with a dipole correction. Its k-mesh is 2×2 shifted for structures and 3×3 for energies, which are extrapolated from a Gaussian smearing of 0.2 eV. Each energy had a search for lower electronic states. rev-vdW-DF2's also tested for a magnet, and the other methods have spin only where it found one. Wavenumbers are with the slab held still, so by the reduced mass the stretch of a bond to one of its atoms is too low, by up to about half where that atom is much the lighter. Reactants and products are each at their lowest found, and apart, from runs that aren't among those timed here. Atoms count as bonded within 1.22 times the sum of their covalent radii plus 0.1 Å, and hollows of different stacking aren't told apart.", "search": "The learned potential PET-MAD began 18 scans and 40 guesses with the bonds half made, and refined the lowest, which it also tried at 24 other places. Another learned potential climbed from 32 copies of the lowest tops. DFT tried 2 of the lowest paths, and a lower one may exist. Moves between sites and conformers are taken to be faster than the step. One calculator jumped between all these structures, which is the likely cause of any warning on its trajectory's energy.", "known_errors": ["Against 15 barriers of small molecules on Ru, Rh, Ir and NiAl, derived from measurements (three are those of functionals that match molecular beams, one of them RPBE), the mean absolute error was 0.41 eV (46% of the mean size) in rev-vdW-DF2, 0.50 (55%) in r²SCAN+rVV10, 0.35 (39%) in optB88-vdW and 0.16 (18%) in RPBE. On average rev-vdW-DF2 put the 7 from the gas 0.56 eV (77%) too low, the 5 splittings on the surface 0.29 eV (31%) too low and the 3 recombinations 0.28 eV (22%) too high. In rev-vdW-DF2, 29 differences between them of over 0.2 eV (0.87 on average) were 58% off, and 86% had the right sign. So rev-vdW-DF2 missed our pass mark (0.2 eV and 25%, with differences under 50% off and 85% right in sign). RPBE met it. Trends between faces are barely tested. No measured case had a halogen, a precursor or a large ligand, or was on Mo or a silicide.", "A random 162 steps were searched again on PET-MAD alone, about three times as hard and from another seed. In rev-vdW-DF2 its top was over 0.1 eV lower (about 14% of a typical barrier) in 24, and that much higher in 11. Only 10 of the lower ones were converged saddles that lead to the products, and those were at most 0.5 eV lower.", "As a test of the program alone, VASP made r²SCAN+rVV10 single points on the same structures for 1099 steps of smaller fragments without spin. Its barriers differed from our DFT code's by a mean 0.004 eV (0.6% of their mean size), and by at most 0.03."], "outcome": "The top is a saddle that was converged on DFT's forces, with a negative curvature along its mode. DFT relaxations from its two sides gave the structures before and after it. Those could stop at 0.05 eV/Å, so either may be a shelf and no true minimum.", "top_above_the_reactants_eV": {"rev-vdW-DF2": 0.82, "r²SCAN+rVV10": 0.88, "optB88-vdW": 0.91, "RPBE": 1.09, "range": "0.27 eV, 29% of their mean size (0.09 eV without RPBE)"}, "reaction_energy_eV": {"rev-vdW-DF2": -0.32, "r²SCAN+rVV10": -0.34, "optB88-vdW": -0.24, "RPBE": -0.24, "range": "0.10 eV, 35% of their mean size (0.10 eV without RPBE)", "signs": "agree"}, "rates": {"about": "By transition-state theory, at kT/h over the highest in free energy of the top and the two sides, with no tunnelling, diffusion or count of equivalent paths. Where two fragments meet, a constant is per site, and is to be multiplied by both coverages. The adsorbate's atoms vibrate harmonically on a rigid slab, with imaginary modes and those under 50 cm⁻¹ raised to that, which understates the entropy of what is loosely bound.", "°C": [200, 300, 400], "forward": {"rev-vdW-DF2_zero_point_change_to_the_top_eV": -0.06, "rev-vdW-DF2_prefactor_over_the_top_at_300_°C_per_s": "4.4e+12", "log10_rate_constant_per_s": {"rev-vdW-DF2": [4.6, 6.0, 7.0], "r²SCAN+rVV10": [3.9, 5.5, 6.6], "optB88-vdW": [3.6, 5.2, 6.4], "RPBE": [1.7, 3.6, 5.0], "range": [2.9, 2.4, 2.0], "range_without_RPBE": [1.0, 0.8, 0.6]}}, "backward": {"rev-vdW-DF2_zero_point_change_to_the_top_eV": 0.0, "rev-vdW-DF2_prefactor_over_the_top_at_300_°C_per_s": "4.9e+12", "log10_rate_constant_per_s": {"rev-vdW-DF2": [0.5, 2.7, 4.2], "r²SCAN+rVV10": [-0.3, 2.0, 3.6], "optB88-vdW": [0.5, 2.6, 4.1], "RPBE": [-1.5, 1.0, 2.8], "range": [2.0, 1.7, 1.4], "range_without_RPBE": [0.8, 0.7, 0.6]}}}, "in_rev-vdW-DF2": {"apart": {"CCHCHCCHO*": "C to 3 Rh; C to 1 Rh (×3); C to 2 Rh; O to 1 Rh", "CHCCHCHC*": "C to 3 Rh; C to 1 Rh (×2); C to 2 Rh (×2)", "O*": "O to 2 Rh"}, "along_the_path": {"before": {"eV_against_the_top_on_the_structures_mesh": -0.6, "parting_C7–O9_Å": 1.39, "bonded": "C to 4 Rh; C to 1 Rh (×3); C to 2 Rh; O to 2 Rh"}, "top": {"eV_against_the_top_on_the_structures_mesh": 0.0, "parting_C7–O9_Å": 1.95, "bonded": "C to 4 Rh; C to 1 Rh (×2); C to 2 Rh (×2); O to 2 Rh"}, "after": {"eV_against_the_top_on_the_structures_mesh": -0.58, "parting_C7–O9_Å": 3.1, "bonded": "C to 4 Rh; C to 1 Rh (×2); C to 2 Rh (×2); O to 2 Rh"}}, "at_the_top": {"bonds_to_the_slab_Å": {"C1–Rh(s)": [2.04, 2.06, 2.18, 2.21], "C2–Rh(s)": [2.29], "C4–Rh(s)": [2.22], "C6–Rh(s)": [1.99, 2.09], "C7–Rh(s)": [2.04, 2.51], "O9–Rh(s)": [1.92, 2.01]}, "own_bonds_Å": {"C1–C2": 1.46, "C2–H3": 1.09, "C2–C4": 1.42, "C4–H5": 1.09, "C4–C6": 1.46, "C6–C7": 1.41, "C7–H8": 1.09}, "bader_charge_e": -1.15, "bader_charges_e": {"C1": -0.37, "C2": -0.05, "H3": 0.07, "C4": -0.05, "H5": 0.07, "C6": -0.18, "C7": -0.01, "H8": 0.09, "O9": -0.73}, "work_function_eV": {"clean": 5.15, "with_it": 4.82}, "d_band_centre_of_the_bonded_atoms_when_clean_eV": -1.77, "largest_move_of_a_slab_atom_Å": 0.26, "wavenumbers_cm-1": "440i 198 254 267 302 334 353 373 431 475 504 538 616 724 779 858 895 931 1011 1033 1091 1251 1325 1382 3045 3051 3065", "structure_Å": "C1 0.00 0.00 0.18; C2 0.77 0.83 1.11; H3 1.52 0.37 1.77; C4 0.31 2.15 1.31; H5 0.60 2.74 2.18; C6 -0.85 2.52 0.50; C7 -2.19 2.87 0.70; H8 -2.58 3.40 1.57; O9 -2.92 1.15 1.26; Rh(s) -0.81 1.41 -1.27; Rh(s) 1.26 -0.31 -1.41; Rh(s) -2.18 -0.35 0.14; Rh(s) -0.16 -2.02 0.01; Rh(s) 1.64 2.25 -0.46; Rh(s) -0.48 4.08 -0.69; Rh(s) -2.95 3.09 -1.18; Rh(s) -4.42 1.33 0.08"}}, "run_times": ["a search for a fragment's poses with the learned potential PET-MAD (81 atoms): 558 s on 16 vCPUs (Intel Xeon).", "a search for a step's saddles with the learned potential PET-MAD (81 atoms): 1,258 s on 16 vCPUs (Intel Xeon).", "rev-vdW-DF2 search for a saddle and its ends in our DFT code, with the learned potential PET-MAD choosing the steps (81 atoms): 604 s on 16 vCPUs (AMD EPYC).", "rev-vdW-DF2 relaxation of a slab in our DFT code (72 atoms): 34 s on 16 vCPUs (AMD EPYC).", "rev-vdW-DF2 single point on a slab in our DFT code, with a search for lower electronic states, 3 runs (72 to 81 atoms): 25 to 1,000 s each on 16 vCPUs (AMD EPYC, Intel Xeon).", "r²SCAN+rVV10 single point on a slab in our DFT code, with a search for lower electronic states, 2 runs (72 to 81 atoms): 122 to 664 s each on 16 vCPUs (AMD EPYC, Intel Xeon).", "optB88-vdW single point on a slab in our DFT code, with a search for lower electronic states, 2 runs (72 to 81 atoms): 38 to 200 s each on 16 vCPUs (AMD EPYC, Intel Xeon).", "RPBE single point on a slab in our DFT code, with a search for lower electronic states, 2 runs (72 to 81 atoms): 29 to 60 s each on 16 vCPUs (AMD EPYC, Intel Xeon).", "searches for saddles and their ends with a learned potential, and not DFT (81 atoms): 27 s on one shared H100.", "rev-vdW-DF2 force constants of an adsorbate by finite differences in our DFT code, 2 runs (81 atoms): 1,037 to 1,554 s each on 16 vCPUs (Intel Xeon)."]}